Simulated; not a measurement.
{"formula": "BeSiN2", "space_group": "Pna2_1", "property": "point defect", "of": {"defect": "Si on N's site", "site": ["N", "4a", 0.0791, 0.6221, 0.374]}, "method": {"name": "r²SCAN supercell at one k-point, searched from several starting structures in PBEsol, corrected for its size, and set against HSE06's band edges", "program": "VASP 6.6.1, with our DFT code for the band edges and the permittivity, and pydefect 0.10.1 for the correction", "known_error": "This sort of defect wasn't checked systematically, but donors' levels deeper than 0.1 eV were 0.4 eV from measured ones on average, and anion vacancies' 0.6 eV; formation energies were 0.5 eV off for Schottky and Frenkel pairs, nearly all in halides, and a like calculation of neutral oxygen vacancies was 0.8 eV off."}, "notes": ["N₂ is taken as no richer than at 1000 K and 1 bar, and all else is at 0 K.", "The remaining notes are on the crystal's structure and ground state.", "The gap in r²SCAN is typically 20 to 30% too narrow, by our tests."], "caution": "Some of these results are doubtful; see the notes after them.", "structure": {"cell": {"a": 4.971, "b": 5.741, "c": 4.673}, "sites": [["Be", "4a", 0.083, 0.1253, 0], ["Si", "4a", 0.0851, 0.6251, -0.0003], ["N", "4a", 0.0847, 0.1281, 0.3795], ["N", "4a", 0.0791, 0.6221, 0.374]], "relaxed_in": "r²SCAN", "starting_structure": "a measured one from the Crystallography Open Database"}, "values": {"host_band_gap_eV": 6.5, "stable_charges": [3, 2, 1, 0, -1], "further_charges_may_be_stable": true, "transition_levels": [{"charges": "+3/+2", "above_valence_band_eV": 1.75, "below_conduction_band_eV": 4.75}, {"charges": "+2/+1", "above_valence_band_eV": 2.32, "below_conduction_band_eV": 4.18}, {"charges": "+1/0", "above_valence_band_eV": 2.72, "below_conduction_band_eV": 3.78}, {"charges": "0/-1", "above_valence_band_eV": 3.9, "below_conduction_band_eV": 2.6}], "formation_energy_with_fermi_level_at_valence_band_top_eV": {"+3": 0.37, "+2": 2.12, "+1": 4.44, "0": 7.16, "-1": 11.05}, "formation_energy_with_fermi_level_in_mid_gap_eV": 7.16, "growth_for_these_energies": {"favours_the_defect": "most", "chemical_potentials_from_elements_at_0_K_eV": {"Si": 0.0, "N": -2.67}, "in_equilibrium_with": ["elemental Si", "solid Be₃N₂ from the Materials Project"]}, "opposite_growth": {"chemical_potentials_from_elements_at_0_K_eV": {"Si": -2.19, "N": -1.03}, "in_equilibrium_with": ["N₂ gas at 1000 K and 1 bar", "solid Be₃N₂ from the Materials Project"], "adds_to_formation_energy_eV": 3.83}, "unpaired_electrons": {"+3": 0, "+2": 1, "+1": 0, "0": 1, "-1": 0}, "capture_of_a_carrier": {"charge_before": -1, "captures": "hole", "zero_phonon_line_eV": 3.9, "relaxation_energy_eV": 0.71, "mean_phonon_energy_meV": 104, "huang_rhys_factor": 6.8, "classical_barrier_to_nonradiative_capture_eV": 3.56, "emission_peak_if_radiative_eV": 3.19, "emission_width_at_300_K_eV": 0.65}}, "ground_state": {"method": "r²SCAN", "program": "our DFT code", "energy_above_hull_meV_per_atom": 0, "magnetic_order": "none"}, "notes_on_the_results": {"notes": ["Charges from +3 to −1 were calculated, in a supercell of 128 atoms whose images lie 11.0 Å apart. There, at one mean-value k-point, away from Γ, VASP relaxed 15 defect structures with PBEsol, and then, with r²SCAN, the best at each charge that the defect held. A relaxation stops, often at its first step in the second functional, once it is predicted to gain under 4 meV more in the first or 8 meV in the second, and that gain is counted. One that runs out of steps may have up to 50 meV left. The size correction (after Kumagai and Oba) uses a static permittivity of 8.0 to 9.1 by axis. Of two sites it is on the one that is lowest at a charge of −1, by 0.16 eV in PBEsol. Its other charges were started only there, and on another site its levels may differ.", "Aligned by the mean electrostatic potential, HSE06's valence-band top lies 0.68 eV below r²SCAN's, and its conduction-band bottom 0.02 eV above r²SCAN's, whose gap is 5.80 eV with the supercell's settings. Unless it is said below, a deep level stays put while those edges move, so its depth changes by that edge's shift.", "At a charge of −1, it has 2 Be at 1.96 Å and 2 Si at 2.07 Å, where N had 2 Si at 1.74 Å and 2 Be at 1.77 Å. At a charge of 0, with one unpaired electron and 58% of the atoms' spin on one Si and one Be, it has 2 Be at 2.00 to 2.08 Å and 2 Si at 2.10 Å, where N had 2 Si at 1.74 Å and 2 Be at 1.77 Å. At a charge of +1, it has 2 Be at 1.98 to 2.14 Å, 1 N at 2.01 Å and 2 Si at 2.14 to 2.24 Å, where N had 2 Si at 1.74 Å and 2 Be at 1.77 Å, and lies 0.5 Å off the site. At a charge of +2, with one unpaired electron and 60% of the atoms' spin on one Si and one Be, it has 1 N at 1.93 Å, 2 Be at 2.13 to 2.17 Å and 2 Si at 2.14 to 2.30 Å, where N had 2 Si at 1.74 Å and 2 Be at 1.77 Å, and lies 0.5 Å off the site, and one Be atom has moved 0.7 Å away from the defect's site. At a charge of +3, it has 2 N at 1.89 Å, 1 Be at 2.23 Å and 1 Si at 2.23 Å, where N had 2 Si at 1.74 Å and 2 Be at 1.77 Å, and lies 1.0 Å off the site, and one Be atom has moved 1.4 Å away from the defect's site.", "At a charge of −1 the defect can capture a hole from the valence-band top, which frees 3.90 eV. The atoms then move, by 0.8 amu^½ Å in mass-weighted distance, and give 0.71 eV to phonons, so the emission peaks at 3.19 eV. Of that relaxation, 0.22 eV is the correction for the cell's size, mostly for the ions' polarisation beyond it. The motion and its forces are only those within the cell. By the forces that set off that motion, the phonons' mean energy is 104 meV, and so the Huang–Rhys factor is 6.8. That makes the band 0.64 eV wide at half its height in the cold, and 0.65 eV at 300 K. The two states' parabolas cross 3.6 eV up, which is the classical barrier to capture without light. Any error in HSE06's gap passes into these energies. Stiff modes rule the phonons' mean energy, so the Huang–Rhys factor is a lower bound. The hole is taken from its band's edge, though by this method it first traps itself in this crystal, by 0.15 eV, which would lower the zero-phonon line by as much. In our tests in GaN, this method's emission peaks were 0.15 to 0.9 eV too low.", "A separate search, for the crystal's doping limits, found this defect lower, with a formation energy at the valence-band top of −0.46 eV at a charge of +6, −3.00 eV at +5, −1.53 eV at +4, 0.12 eV at +3 and 1.76 eV at +2, though perhaps on another site. So a stable charge or a level may be missing or wrong here.", "The size correction reaches 2.1 eV, so the energy at a charge of +3 is less sure. No charge more positive than +3 was calculated, though it may reach one, so a level may be missing, and the formation energy too high. Only the nearest neighbours are listed, so longer bonds may be left out. HSE06 often makes so wide a gap too narrow, by a few tenths of an eV or, in the widest, by over 2 eV, so levels may lie further from one edge or both than is given, and one just inside the true gap may be missed. The edges' error also passes into the formation energies of charged states, and of those with a shallow or localised carrier."]}, "run_times": {"this_property": ["Our DFT code, r²SCAN single point (16 atoms, 72 k-points): 4 s on 4 vCPUs (AMD EPYC).", "Our DFT code, HSE06 single point with band energies (16 atoms, 54 k-points, bands at 3 k-points): 18 s on 16 vCPUs (AMD EPYC).", "Our DFT code, r²SCAN single point with band energies (16 atoms, 180 k-points, bands at 4 k-points): 16 s on 4 vCPUs (AMD EPYC).", "Our DFT code, r²SCAN DFPT Γ-point phonons, permittivity and Born charges with their ground state (16 atoms, 72 k-points, further k-points of its own for the field's response): 11 s on 16 vCPUs (AMD EPYC).", "pydefect, finite-size charge corrections, 23 runs: 2 to 3 s each on 4 vCPUs (Intel Xeon), summing to 49 s.", "Its runs, timed or not, include those on the perfect crystal, and any on an element, but not those behind its hull of competing phases."]}}